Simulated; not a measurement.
{"formula": "Tl2Cu2MnS4", "space_group": "C2/m", "property": "band gap", "method": {"name": "HSE06, without phonons or spin–orbit coupling", "program": "dft", "known_error": "In our tests HSE06 left no gap in two magnets that are measured to have one of about 1 eV or more."}, "notes": ["The calculation keeps the crystal's symmetry, so it could miss a gap that needs orbitals or charges to order, or atoms to pair.", "The remaining notes are on the crystal's structure and ground state.", "r²SCAN can give a metal moments that are too large, or that the real one lacks, and can choose the wrong order."], "caution": "The crystal's structure or ground state is in some doubt; see the notes after the results.", "structure": {"cell": {"a": 14.675, "b": 3.584, "c": 14.775, "beta": 108.03}, "sites": [["Tl", "4i", 0.1269, 0, 0.0164], ["Tl", "4i", 0.1301, 0, 0.5251], ["Cu", "4i", 0.3104, 0, 0.7541], ["Cu", "4i", 0.3239, 0, 0.2475], ["Mn", "4i", 0.0232, 0, 0.2597], ["S", "4i", 0.2044, 0, 0.3444], ["S", "4i", 0.2142, 0, 0.8508], ["S", "4i", 0.4712, 0, 0.8457], ["S", "4i", 0.4783, 0, 0.3469]], "relaxed_in": "r²SCAN", "starting_structure": "a calculated one from the Alexandria database"}, "values": {"band_gap_eV": 0.0}, "ground_state": {"method": "r²SCAN", "program": "dft", "energy_above_hull_meV_per_atom": 27, "band_gap_eV": 0.0, "band_gap_with_spin_orbit_eV": 0.0, "magnetic_order": "ferromagnetic", "kind_of_order_is_decided_in_this_method": false}, "notes_on_the_results": {"notes": ["Neither spin has a gap at the Fermi level in HSE06.", "The remaining notes are on the crystal's structure and ground state.", "The crystal's relaxation began in space group C2/m with 9 atoms in the primitive cell, and didn't keep that symmetry.", "The magnetic order is undecided, since the lowest states are too close to rank with confidence."]}, "run_times": {"this_property": ["HSE06 single point with band energies (18 atoms, 48 k-points, bands at 8 k-points, spin-polarised): 2.8 min on 16 vCPUs (Intel Xeon).", "HSE06 single point with band energies (18 atoms, 48 k-points, bands at 8 k-points, spin-polarised): 2.5 min on 32 vCPUs (Intel Xeon).", "PBEsol+U single point, 2 runs (18 atoms, 12 k-points, spin-polarised): 8 to 21 s each on 4 vCPUs.", "PBEsol+U search for the lowest filling of the orbitals (18 atoms, 12 k-points, spin-polarised, light settings): 32 s on 4 vCPUs (AMD EPYC).", "Together these used 2.2 vCPU-hours."]}}